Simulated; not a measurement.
{"formula": "PuF4", "space_group": "Fmmm", "property": "relaxed structure and formation energy", "method": {"name": "r²SCAN+rVV10", "program": "dft", "known_error": "On compounds of Pa to Cm in our tests, with or without rVV10, it missed over 50 measured formation enthalpies by 0.07 to 0.08 eV per atom and 147 volumes by 2.2% on average."}, "notes": ["The values with spin–orbit coupling rest on a further run, with no atom moved and the spins started along c. All the others leave it out. With Pa to Cm we haven't tested the coupling's effect on the formation energy against measurement, and it can differ much between functionals and between programs.", "The hull is built from a list of measured and predicted phases of these elements, in the same method. Most of those were relaxed by a learned potential and then loosely by DFT, which in a few left the potential's cell as it was.", "In our tests the cohesive energies of Th to Cm missed by up to 1 eV per atom.", "The density takes Pu's mass number as 244.", "A label such as F1 counts that element's sites, in the structure's order.", "A partly filled 5f shell has several states in r²SCAN, and a calculation can end in one that is up to 0.1 eV per atom above the lowest, with another gap and another ranking of the magnetic orders. An order of the 5f electrons can distort a crystal far more here than it really does: in our tests it strained a cubic one by 3.5%.", "The moments on plutonium are the spins alone, without the orbital moment, which opposes the spin and is usually as large or larger. The real moments on plutonium, and their order, may be quite different, or they may vanish.", "Plutonium has no stable isotope, so this crystal is radioactive.", "Its gap is called direct or indirect in the zone of the magnetic cell, which is twice as large as the crystal's primitive cell and folds its bands. r²SCAN puts the filled 5f levels of plutonium too high and the empty ones too low, so the real gap may be much wider than r²SCAN's, as it was by 1.5 to 2 eV in our tests of three dioxides.", "r²SCAN+rVV10 can choose the wrong magnetic order, or give one to a crystal that really has none."], "values": {"formation_energy_eV_per_atom": -3.834, "energy_above_hull_meV_per_atom": 73, "cohesive_energy_eV_per_atom": 5.28, "band_gap_eV": 1.63, "gap_is_direct": false, "least_direct_gap_eV": 1.75, "density_g_per_cm3": 8.49, "volume_Å3_per_atom": 12.52, "magnetic_order": "antiferromagnetic", "kind_of_order_is_decided_in_this_method": true, "net_moment_μB_per_formula_unit": 0.0, "formation_energy_with_spin_orbit_eV_per_atom": -3.865, "band_gap_with_spin_orbit_eV": 1.68, "dimensions_of_bonding": 3, "is_polar": false, "nearest_neighbours_Å": {"Pu–F": 2.17}, "neighbours": {"Pu": "10 F (2 at 2.17, 4 at 2.23 and 4 at 2.71 Å)", "F1": "2 Pu at 2.23 Å (180° apart)", "F2": "3 Pu (1 at 2.17 and 2 at 2.71 Å)"}, "lowest_mixture_of_other_formulas": [{"formula": "Pu2F9", "space_group": "I-43m", "share_of_atoms": 0.733, "formation_energy_eV_per_atom": -3.615, "structure_is_by_analogy": true}, {"formula": "PuF3", "space_group": "P6_3cm", "share_of_atoms": 0.267, "formation_energy_eV_per_atom": -4.221, "structure_is_by_analogy": true}], "energy_above_that_mixture_meV_per_atom": -58}, "measured": ["Measured on PuF4 (monoclinic, C2/c): density 7 g/cm³ (293 K).", "Measured on PuF4 (monoclinic, ZrF4 type, C2/c): density 7 g/cm³.", "Measured on PuF4 (C2/c): formation enthalpy -425 kcal/mol (298 K).", "Measured on PuF4 (C2/c): formation enthalpy -3.69 eV/atom (298 K).", "Measured on PuF4 (C2/c): formation enthalpy -414 kcal/mol (298 K)."], "structure": {"cell": {"a": 4.742, "b": 6.972, "c": 7.576}, "sites": [["Pu", "4a", 0, 0, 0], ["F", "8d", 0.25, 0, 0.25], ["F", "8h", 0, 0.3114, 0]], "relaxed_in": "r²SCAN+rVV10", "before_relaxation": {"source": "a calculated one from the Open Quantum Materials Database", "space_group": "I4/mmm", "cell": {"a": 4.296, "c": 7.353}, "sites": [["Pu", "2a", 0, 0, 0], ["F", "4c", 0, 0.5, 0], ["F", "4e", 0, 0, 0.2796]]}}, "notes_on_the_results": {"notes": ["DFT reaches this structure both by itself and after a learned potential has taken the relaxation's first steps. No distortion of lower symmetry was looked for, except any that an order of spins or orbitals brings, so the crystal may be unstable against one.", "The crystal's relaxation began in space group I4/mmm with 5 atoms in the primitive cell, and didn't keep that symmetry.", "Through its 10 F, Pu shares edges with 6 Pu, and corners with 4 Pu.", "The strongest bonds, judged by their lengths, form a three-dimensional network, which would be layers without the Pu–F bonds of 2.71 Å or more.", "The formation energy is relative to distorted δ-Pu (not its usual form, antiferromagnetic in r²SCAN+rVV10, unlike the real metal) and F₂ molecules.", "The crystal lies 73 meV per atom above another structure of this formula, one from the Materials Project in space group C2/c. That structure has a formation energy of −3.907 eV per atom and 14.9 Å³ per atom, and is listed with 30 atoms in its primitive cell. On its own mesh of k-points, that structure's gap is 1.7 eV in r²SCAN+rVV10 (a full calculation may find another magnetic order, and a gap that differs by about 1 eV)."]}, "run_times": {"relaxation_and_ground_state": ["The learned potential PET-OMat, first guess at the structure, which DFT may not use (5 atoms): 7 s on 4 vCPUs (Intel Xeon).", "r²SCAN+rVV10 single point, 16 runs (spin-polarised): from 10 s (10 atoms, 72 k-points, light settings) to 50 s (10 atoms, 216 k-points, light settings) on 4 vCPUs, summing to 5.6 min.", "r²SCAN+rVV10 single point, 2 runs (10 atoms, spin-polarised): 8 s (256 k-points, light settings) and 19 s (300 k-points) on 16 vCPUs (AMD EPYC).", "r²SCAN+rVV10 relaxation, 3 runs (5 atoms, spin-polarised): from 32 s (128 k-points, 5 steps) to 82 s (245 k-points, 10 steps) on 4 vCPUs, summing to 2.6 min.", "r²SCAN+rVV10 relaxation, 5 runs (spin-polarised): from 19 s (5 atoms, 600 k-points, 2 steps) to 3.3 min (10 atoms, 147 k-points, 18 steps) on 16 vCPUs, summing to 7.8 min.", "r²SCAN+rVV10 single point with band energies, 2 runs (10 atoms, 300 k-points, spin-polarised): 15 s (bands at 98 k-points) and 18 s (bands at 50 k-points) on 16 vCPUs (AMD EPYC).", "r²SCAN+rVV10 single point with band energies (10 atoms, 48 k-points, bands at 13 k-points, spin-polarised): 39 s on 4 vCPUs (Intel Xeon).", "r²SCAN+rVV10+SOC single point with band energies (10 atoms, 48 k-points, bands at 13 k-points): 28 s on 16 vCPUs (AMD EPYC).", "Together these used 3.1 vCPU-hours."]}}